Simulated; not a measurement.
{"material": "amorphous B₂Hf₂O₇ on InP", "family": "amorphous insulators on silicon, germanium and other cubic channels", "design": {"channel": "InP", "host": "Hf", "guest": "B", "share": 0.5, "nitrogen": 0}, "what": "one periodic stack of amorphous B₂Hf₂O₇ and InP(001), with two interfaces", "formula": "Hf28In48B28O110P40", "method": "A stack is periodic, with two abrupt interfaces on InP(001), and has no native oxide, interlayer, hydrogen or fixed charge. Both of the channel's faces end in In. The insulator has just enough extra anions to take the electrons of the faces' cut bonds. The insulator was melted and quenched between the faces by the learned potential PET-MAD, with every mass set to 25 u, under restraints that keep the channel whole, its back bonds free of anions, the anions apart and the film unpolarised. Then r²SCAN relaxed it for up to about eight steps at one k-point, with the channel's inner planes held, and lined up the two sides by the potentials at their atoms. The insulator's edges are medians over 6 cells of the glass alone, which PET-MAD quenched and r²SCAN relaxed. They are from PBE0 with 1/ε∞ of exact exchange, in one snapshot of PET-MAD's zero-point and 300 K vibrations. The channel's edges are HSE06's at r²SCAN's lattice, with the valence edge raised as spin–orbit coupling raises r²SCAN's. The code is our DFT code, but for the channel's lattice and spin–orbit shift and the glass's ε∞, which are VASP's.", "check_against_measurements": {"summary": "This method failed its check, against internal photoemission from one group on 12 channels and photoemission from seven groups on silicon. Between channels, a change in the insulator's conduction edge over the channel's valence edge was 0.68 eV off (root mean square), where 0.5 was allowed and predicting no change gives 0.70. A change of insulator was 0.69 eV off for electrons, against 0.64, and 0.87 for holes, against 0.92. Without silica, both were about twice as far off as predicting no change. Against internal photoemission, the conduction edges of insulators other than silica lay 0.5 eV too low on silicon, on average, and 0.5 eV too high on germanium. Barriers for holes were 0.7 eV too high on average, and Al₂O₃'s and HfO₂'s on silicon 0.9 to 2.3 eV too high. Nine of the alloy channels weren't compared, SiGe among them. The channel's gap, which the barrier for electrons subtracts, is unchecked, as are the density, the permittivity and the bonds.", "properties": {}}, "caveats": ["The potential feels no long-range field, and it sets where the ions near the interface end up, and so the interface's dipole. Melting eight pairs again in r²SCAN moved their mean barriers by up to 0.7 eV, and the standard errors leave that out.", "A stack has a gap if r²SCAN gives it over 0.3 eV at its one k-point. The others are averaged in, and the mean is unsound if they are the majority.", "By our own rule, a cell is partly crystallised if its cations' strongest Bragg peak is over half a perfect crystal's. Glassy ones have 0.15 to 0.4 of it, and some lie between.", "The hybrid's gaps of these glasses can miss those of real films by about 2 eV either way. Silica's is 9.9 eV against a measured 8.9 (Afanas'ev and Stesmans, 2000)."], "this_stack": {"electron_barrier_ev": 3.66, "hole_barrier_ev": 2.334, "r2scan_gap_at_one_k_point_ev": 1.874}, "mean_of_all_stacks": {"electron_barrier_ev": 3.438, "hole_barrier_ev": 2.556, "percent_with_a_gap": 90.0}, "partly_crystallised": false, "strongest_bragg_peak_of_the_cations": 0.156, "mean_atom_of_the_channel_faces": {"bonds_to_insulator_anions": 2.438, "bonds_to_insulator_cations": 0.125, "bonds_along_the_face": 0.0, "share_with_under_four_bonds": 0.0}, "largest_force_left_ev_angstrom": 0.136, "quench_ps": 13.8, "structure_from_learned_potential": {"lattice_angstrom": [[11.81, 0.0, 0.0], [0.0, 11.81, 0.0], [0.0, 0.0, 33.065]], "sites_fractional": [["In", 0.002, 0.0042, 0.4418], ["In", 0.2792, 0.2366, 0.4598], ["In", 0.0031, 0.4904, 0.4278], ["In", 0.2392, 0.721, 0.4551], ["In", 0.5148, 0.0158, 0.4424], ["In", 0.7718, 0.2505, 0.4508], ["In", 0.5132, 0.5197, 0.447], ["In", 0.7494, 0.7592, 0.445], ["P", 0.149, 0.3607, 0.3999], ["P", 0.3746, 0.1292, 0.4024], ["P", 0.1402, 0.8732, 0.4069], ["P", 0.3706, 0.6269, 0.4026], ["P", 0.6352, 0.3794, 0.4073], ["P", 0.8761, 0.1273, 0.3992], ["P", 0.625, 0.8791, 0.3991], ["P", 0.8735, 0.6357, 0.4002], ["In", 0.006, 0.2538, 0.3573], ["In", 0.2508, 0.0007, 0.3578], ["In", 0.008, 0.7589, 0.358], ["In", 0.2522, 0.4995, 0.3564], ["In", 0.5057, 0.2584, 0.3593], ["In", 0.7524, 0.0027, 0.3559], ["In", 0.4971, 0.751, 0.3573], ["In", 0.7498, 0.5011, 0.3575], ["P", 0.125, 0.125, 0.3125], ["P", 0.375, 0.375, 0.3125], ["P", 0.125, 0.625, 0.3125], ["P", 0.375, 0.875, 0.3125], ["P", 0.625, 0.125, 0.3125], ["P", 0.875, 0.375, 0.3125], ["P", 0.625, 0.625, 0.3125], ["P", 0.875, 0.875, 0.3125], ["In", 0.0, 0.0, 0.2679], ["In", 0.25, 0.25, 0.2679], ["In", 0.0, 0.5, 0.2679], ["In", 0.25, 0.75, 0.2679], ["In", 0.5, 0.0, 0.2679], ["In", 0.75, 0.25, 0.2679], ["In", 0.5, 0.5, 0.2679], ["In", 0.75, 0.75, 0.2679], ["P", 0.125, 0.375, 0.2232], ["P", 0.375, 0.125, 0.2232], ["P", 0.125, 0.875, 0.2232], ["P", 0.375, 0.625, 0.2232], ["P", 0.625, 0.375, 0.2232], ["P", 0.875, 0.125, 0.2232], ["P", 0.625, 0.875, 0.2232], ["P", 0.875, 0.625, 0.2232], ["In", 0.0, 0.25, 0.1786], ["In", 0.25, 0.0, 0.1786], ["In", 0.0, 0.75, 0.1786], ["In", 0.25, 0.5, 0.1786], ["In", 0.5, 0.25, 0.1786], ["In", 0.75, 0.0, 0.1786], ["In", 0.5, 0.75, 0.1786], ["In", 0.75, 0.5, 0.1786], ["P", 0.125, 0.125, 0.1339], ["P", 0.375, 0.375, 0.1339], ["P", 0.125, 0.625, 0.1339], ["P", 0.375, 0.875, 0.1339], ["P", 0.625, 0.125, 0.1339], ["P", 0.875, 0.375, 0.1339], ["P", 0.625, 0.625, 0.1339], ["P", 0.875, 0.875, 0.1339], ["In", 0.0056, 0.9938, 0.0896], ["In", 0.2537, 0.2476, 0.0891], ["In", 0.0031, 0.4952, 0.0893], ["In", 0.2583, 0.7415, 0.086], ["In", 0.4994, 0.9995, 0.0908], ["In", 0.7544, 0.2493, 0.0886], ["In", 0.4996, 0.4982, 0.0866], ["In", 0.754, 0.7455, 0.0923], ["P", 0.1222, 0.3639, 0.0444], ["P", 0.3872, 0.1282, 0.044], ["P", 0.1261, 0.8664, 0.0425], ["P", 0.38, 0.6152, 0.036], ["P", 0.6364, 0.3796, 0.0416], ["P", 0.8823, 0.1208, 0.0456], ["P", 0.6246, 0.8681, 0.0517], ["P", 0.8808, 0.6279, 0.0486], ["In", 0.0116, 0.2312, 0.9973], ["In", 0.2412, 0.0137, 0.0071], ["In", 0.9952, 0.7432, 0.9973], ["In", 0.2353, 0.4859, 0.9955], ["In", 0.531, 0.2382, 0.9981], ["In", 0.7653, 0.9776, 0.0088], ["In", 0.5274, 0.7486, 0.9985], ["In", 0.7477, 0.5296, 0.0008], ["O", 0.8834, 0.8599, 0.6143], ["Hf", 0.8845, 0.5288, 0.5776], ["O", 0.9674, 0.6752, 0.6149], ["O", 0.9598, 0.3949, 0.5543], ["B", 0.8749, 0.7473, 0.6083], ["B", 0.6268, 0.5849, 0.8948], ["O", 0.9927, 0.2046, 0.8502], ["O", 0.6821, 0.0883, 0.5553], ["B", 0.5486, 0.6059, 0.8073], ["O", 0.459, 0.9364, 0.4978], ["O", 0.8984, 0.0979, 0.6183], ["O", 0.136, 0.3578, 0.8339], ["O", 0.3822, 0.376, 0.9023], ["O", 0.8682, 0.449, 0.9635], ["Hf", 0.8545, 0.1371, 0.5588], ["O", 0.7104, 0.8567, 0.5009], ["O", 0.9242, 0.9862, 0.8169], ["Hf", 0.7769, 0.6207, 0.8229], ["O", 0.1094, 0.5461, 0.8835], ["O", 0.8183, 0.7768, 0.8202], ["O", 0.9152, 0.5378, 0.8336], ["O", 0.4932, 0.5955, 0.538], ["Hf", 0.7568, 0.1728, 0.6531], ["B", 0.9852, 0.9363, 0.9006], ["Hf", 0.9589, 0.4054, 0.6798], ["O", 0.7578, 0.0744, 0.8752], ["Hf", 0.5565, 0.1709, 0.5211], ["O", 0.877, 0.8908, 0.4658], ["B", 0.3689, 0.2251, 0.5963], ["O", 0.8742, 0.2446, 0.6919], ["O", 0.6619, 0.9107, 0.958], ["B", 0.2092, 0.0298, 0.6842], ["O", 0.6124, 0.9353, 0.8182], ["Hf", 0.2087, 0.3867, 0.8901], ["Hf", 0.6203, 0.6253, 0.5827], ["O", 0.6712, 0.6709, 0.9706], ["Hf", 0.3418, 0.0203, 0.544], ["O", 0.0731, 0.289, 0.6605], ["O", 0.6158, 0.2941, 0.6573], ["O", 0.9146, 0.6749, 0.94], ["O", 0.2702, 0.8715, 0.7885], ["O", 0.283, 0.1871, 0.776], ["O", 0.8433, 0.2343, 0.5095], ["Hf", 0.8082, 0.2633, 0.7485], ["O", 0.2934, 0.9877, 0.943], ["Hf", 0.948, 0.9652, 0.6539], ["O", 0.6049, 0.6671, 0.4699], ["O", 0.3277, 0.8784, 0.5742], ["O", 0.3925, 0.1549, 0.5044], ["O", 0.5482, 0.3018, 0.9342], ["O", 0.8123, 0.4323, 0.7161], ["O", 0.9801, 0.0523, 0.9104], ["O", 0.9042, 0.2483, 0.9482], ["B", 0.1126, 0.2075, 0.6836], ["O", 0.8147, 0.6285, 0.7009], ["O", 0.7984, 0.298, 0.8403], ["B", 0.5954, 0.0055, 0.9565], ["O", 0.6313, 0.7034, 0.7125], ["O", 0.1065, 0.0874, 0.6738], ["O", 0.0335, 0.1662, 0.5419], ["O", 0.572, 0.7836, 0.567], ["B", 0.3541, 0.8567, 0.7619], ["O", 0.0509, 0.5434, 0.6921], ["O", 0.7338, 0.6251, 0.8894], ["O", 0.4368, 0.5893, 0.8077], ["O", 0.0956, 0.8978, 0.8993], ["O", 0.6409, 0.0625, 0.626], ["O", 0.4412, 0.2991, 0.6046], ["Hf", 0.4756, 0.2427, 0.7761], ["B", 0.859, 0.3595, 0.9341], ["O", 0.1992, 0.2159, 0.8906], ["O", 0.1014, 0.6053, 0.9783], ["B", 0.9486, 0.0685, 0.7896], ["O", 0.6488, 0.2827, 0.7926], ["O", 0.781, 0.6883, 0.5958], ["O", 0.4991, 0.0655, 0.5715], ["O", 0.41, 0.8382, 0.9653], ["B", 0.4019, 0.9392, 0.9471], ["B", 0.3879, 0.6075, 0.5221], ["O", 0.2973, 0.1494, 0.5868], ["O", 0.3535, 0.8028, 0.726], ["O", 0.383, 0.4041, 0.4726], ["Hf", 0.1517, 0.1809, 0.8237], ["O", 0.4924, 0.2907, 0.7187], ["Hf", 0.1579, 0.0667, 0.9146], ["B", 0.2987, 0.4274, 0.5006], ["B", 0.8146, 0.9163, 0.5008], ["Hf", 0.7841, 0.9278, 0.8434], ["O", 0.5302, 0.6476, 0.886], ["O", 0.7687, 0.5666, 0.7666], ["O", 0.1688, 0.2335, 0.7191], ["O", 0.1456, 0.4123, 0.9451], ["O", 0.222, 0.7004, 0.6392], ["O", 0.5629, 0.5164, 0.62], ["O", 0.9159, 0.3583, 0.4546], ["B", 0.6844, 0.3004, 0.8322], ["O", 0.2528, 0.9566, 0.6582], ["O", 0.747, 0.3231, 0.9182], ["O", 0.6323, 0.0955, 0.9796], ["Hf", 0.0075, 0.3253, 0.5057], ["B", 0.0395, 0.6089, 0.5049], ["O", 0.8607, 0.1172, 0.7686], ["O", 0.1994, 0.036, 0.8524], ["O", 0.1946, 0.7066, 0.8524], ["Hf", 0.6147, 0.365, 0.5983], ["Hf", 0.3221, 0.8289, 0.6302], ["O", 0.39, 0.3476, 0.9741], ["O", 0.9353, 0.3944, 0.9001], ["O", 0.8938, 0.4572, 0.6313], ["B", 0.2006, 0.6006, 0.865], ["O", 0.6694, 0.1967, 0.7132], ["O", 0.4145, 0.3448, 0.8164], ["Hf", 0.0058, 0.5348, 0.9327], ["O", 0.7581, 0.2596, 0.5993], ["B", 0.5859, 0.2643, 0.6964], ["O", 0.6719, 0.8406, 0.8855], ["B", 0.4375, 0.3444, 0.9368], ["Hf", 0.8648, 0.187, 0.889], ["Hf", 0.2334, 0.8672, 0.8461], ["O", 0.0552, 0.5004, 0.4886], ["O", 0.9607, 0.6242, 0.534], ["O", 0.6148, 0.5184, 0.8233], ["O", 0.4741, 0.808, 0.6517], ["O", 0.0391, 0.8418, 0.679], ["Hf", 0.5389, 0.7977, 0.854], ["O", 0.2118, 0.3475, 0.5038], ["Hf", 0.7737, 0.7771, 0.9324], ["B", 0.6354, 0.3533, 0.9053], ["O", 0.3028, 0.5269, 0.5225], ["B", 0.1048, 0.1108, 0.5159], ["O", 0.5044, 0.0842, 0.7883], ["O", 0.8584, 0.9893, 0.5279], ["O", 0.0978, 0.6976, 0.4879], ["B", 0.5313, 0.9758, 0.7924], ["O", 0.8099, 0.0145, 0.6851], ["O", 0.9388, 0.3433, 0.7739], ["O", 0.5787, 0.3193, 0.5412], ["B", 0.6087, 0.0642, 0.5877], ["O", 0.1827, 0.0309, 0.5246], ["O", 0.6, 0.7093, 0.8057], ["O", 0.1301, 0.1176, 0.9735], ["O", 0.5982, 0.4745, 0.9051], ["O", 0.7197, 0.4923, 0.5656], ["B", 0.2359, 0.1583, 0.7394], ["O", 0.4911, 0.0102, 0.9377], ["O", 0.4692, 0.8923, 0.7708], ["O", 0.6308, 0.9469, 0.7101], ["B", 0.7427, 0.7178, 0.7036], ["Hf", 0.5398, 0.7869, 0.511], ["O", 0.6258, 0.1412, 0.4673], ["O", 0.8653, 0.8562, 0.9794], ["Hf", 0.0721, 0.6849, 0.6626], ["O", 0.264, 0.0586, 0.7195], ["O", 0.0959, 0.1481, 0.475], ["O", 0.3716, 0.7093, 0.5013], ["O", 0.6077, 0.3167, 0.8635], ["B", 0.7372, 0.9292, 0.6978], ["O", 0.3886, 0.8639, 0.8646], ["Hf", 0.4607, 0.4668, 0.852], ["O", 0.8872, 0.8775, 0.8942], ["O", 0.2938, 0.5291, 0.8644], ["Hf", 0.9603, 0.38, 0.8305], ["B", 0.7967, 0.5407, 0.7289], ["O", 0.7879, 0.8235, 0.6949], ["Hf", 0.5178, 0.822, 0.7078], ["O", 0.0598, 0.1017, 0.783]]}, "structure_after_r2scan": {"lattice_angstrom": [[11.81, 0.0, 0.0], [0.0, 11.81, 0.0], [0.0, 0.0, 33.065]], "sites_fractional": [["In", 0.9902, 0.0005, 0.4433], ["In", 0.2721, 0.2342, 0.4569], ["In", 0.9963, 0.483, 0.4261], ["In", 0.2266, 0.7195, 0.4539], ["In", 0.5063, 0.0142, 0.4384], ["In", 0.7617, 0.2458, 0.4498], ["In", 0.5059, 0.514, 0.4529], ["In", 0.7496, 0.7571, 0.4461], ["P", 0.1447, 0.3564, 0.3989], ["P", 0.3682, 0.1286, 0.3996], ["P", 0.1326, 0.8742, 0.4074], ["P", 0.3686, 0.6229, 0.4049], ["P", 0.6275, 0.3803, 0.4089], ["P", 0.8692, 0.1228, 0.3989], ["P", 0.6218, 0.8726, 0.3994], ["P", 0.8709, 0.6335, 0.4001], ["In", 0.001, 0.2485, 0.3571], ["In", 0.246, 0.9966, 0.357], ["In", 0.0056, 0.7566, 0.3579], ["In", 0.2518, 0.4977, 0.3569], ["In", 0.5039, 0.2581, 0.3591], ["In", 0.7478, 0.9978, 0.3556], ["In", 0.4926, 0.7452, 0.3576], ["In", 0.7456, 0.4987, 0.358], ["P", 0.125, 0.125, 0.3125], ["P", 0.375, 0.375, 0.3125], ["P", 0.125, 0.625, 0.3125], ["P", 0.375, 0.875, 0.3125], ["P", 0.625, 0.125, 0.3125], ["P", 0.875, 0.375, 0.3125], ["P", 0.625, 0.625, 0.3125], ["P", 0.875, 0.875, 0.3125], ["In", 0.0, 0.0, 0.2679], ["In", 0.25, 0.25, 0.2679], ["In", 0.0, 0.5, 0.2679], ["In", 0.25, 0.75, 0.2679], ["In", 0.5, 0.0, 0.2679], ["In", 0.75, 0.25, 0.2679], ["In", 0.5, 0.5, 0.2679], ["In", 0.75, 0.75, 0.2679], ["P", 0.125, 0.375, 0.2232], ["P", 0.375, 0.125, 0.2232], ["P", 0.125, 0.875, 0.2232], ["P", 0.375, 0.625, 0.2232], ["P", 0.625, 0.375, 0.2232], ["P", 0.875, 0.125, 0.2232], ["P", 0.625, 0.875, 0.2232], ["P", 0.875, 0.625, 0.2232], ["In", 0.0, 0.25, 0.1786], ["In", 0.25, 0.0, 0.1786], ["In", 0.0, 0.75, 0.1786], ["In", 0.25, 0.5, 0.1786], ["In", 0.5, 0.25, 0.1786], ["In", 0.75, 0.0, 0.1786], ["In", 0.5, 0.75, 0.1786], ["In", 0.75, 0.5, 0.1786], ["P", 0.125, 0.125, 0.1339], ["P", 0.375, 0.375, 0.1339], ["P", 0.125, 0.625, 0.1339], ["P", 0.375, 0.875, 0.1339], ["P", 0.625, 0.125, 0.1339], ["P", 0.875, 0.375, 0.1339], ["P", 0.625, 0.625, 0.1339], ["P", 0.875, 0.875, 0.1339], ["In", 0.0017, 0.9987, 0.0893], ["In", 0.2524, 0.2488, 0.0887], ["In", 0.0007, 0.4976, 0.0896], ["In", 0.2571, 0.7437, 0.0858], ["In", 0.4962, 0.0025, 0.0908], ["In", 0.7512, 0.253, 0.0884], ["In", 0.4983, 0.5003, 0.0859], ["In", 0.7517, 0.7475, 0.0924], ["P", 0.1208, 0.3689, 0.0449], ["P", 0.3854, 0.1304, 0.0434], ["P", 0.1241, 0.8715, 0.0432], ["P", 0.3807, 0.6218, 0.0353], ["P", 0.6346, 0.3825, 0.0406], ["P", 0.8797, 0.1278, 0.0449], ["P", 0.6236, 0.8722, 0.0524], ["P", 0.8778, 0.63, 0.0488], ["In", 0.0078, 0.2415, 0.9973], ["In", 0.241, 0.0138, 0.0062], ["In", 0.9901, 0.7515, 0.9992], ["In", 0.2296, 0.4971, 0.9974], ["In", 0.5273, 0.2411, 0.9971], ["In", 0.7586, 0.9854, 0.0091], ["In", 0.5268, 0.761, 0.9971], ["In", 0.7467, 0.5333, 0.9997], ["O", 0.8105, 0.8443, 0.6059], ["Hf", 0.8666, 0.516, 0.5728], ["O", 0.931, 0.6798, 0.6085], ["O", 0.9474, 0.3823, 0.5529], ["B", 0.8308, 0.7345, 0.598], ["B", 0.6382, 0.5969, 0.8953], ["O", 0.005, 0.2286, 0.8575], ["O", 0.6693, 0.0891, 0.5568], ["B", 0.5678, 0.6339, 0.8082], ["O", 0.4436, 0.9421, 0.495], ["O", 0.8688, 0.0842, 0.6211], ["O", 0.1399, 0.3759, 0.8349], ["O", 0.3922, 0.4021, 0.9024], ["O", 0.8721, 0.4527, 0.9647], ["Hf", 0.8416, 0.1434, 0.5602], ["O", 0.6946, 0.8721, 0.5032], ["O", 0.8856, 0.058, 0.8293], ["Hf", 0.7952, 0.6545, 0.8227], ["O", 0.1151, 0.5618, 0.8854], ["O", 0.8386, 0.8114, 0.8225], ["O", 0.9234, 0.5555, 0.8337], ["O", 0.474, 0.5525, 0.5209], ["Hf", 0.7401, 0.184, 0.6559], ["B", 0.9834, 0.9443, 0.9035], ["Hf", 0.9433, 0.4223, 0.6793], ["O", 0.7433, 0.0744, 0.8902], ["Hf", 0.5427, 0.1597, 0.5188], ["O", 0.8645, 0.8885, 0.4684], ["B", 0.3527, 0.2189, 0.5957], ["O", 0.8598, 0.2641, 0.6904], ["O", 0.6512, 0.9106, 0.9587], ["B", 0.2344, 0.0707, 0.6831], ["O", 0.6031, 0.9568, 0.824], ["Hf", 0.2164, 0.4046, 0.8906], ["Hf", 0.5975, 0.5975, 0.5652], ["O", 0.6687, 0.6745, 0.9696], ["Hf", 0.3245, 0.0197, 0.5421], ["O", 0.0802, 0.332, 0.6671], ["O", 0.602, 0.3085, 0.6581], ["O", 0.9127, 0.6837, 0.9421], ["O", 0.249, 0.9024, 0.7976], ["O", 0.288, 0.2089, 0.7805], ["O", 0.8282, 0.2295, 0.5087], ["Hf", 0.8021, 0.2819, 0.7497], ["O", 0.2893, 0.0029, 0.9411], ["Hf", 0.8642, 0.9372, 0.6501], ["O", 0.6086, 0.6699, 0.473], ["O", 0.315, 0.8835, 0.5752], ["O", 0.3774, 0.153, 0.5026], ["O", 0.5543, 0.3142, 0.9335], ["O", 0.8024, 0.4555, 0.7182], ["O", 0.9797, 0.0602, 0.9117], ["O", 0.916, 0.259, 0.9442], ["B", 0.1393, 0.2506, 0.6851], ["O", 0.7816, 0.647, 0.6959], ["O", 0.8008, 0.298, 0.8403], ["B", 0.5912, 0.0098, 0.9548], ["O", 0.6019, 0.7117, 0.7189], ["O", 0.1644, 0.1494, 0.6658], ["O", 0.0205, 0.1623, 0.5442], ["O", 0.537, 0.756, 0.5605], ["B", 0.3344, 0.8742, 0.7737], ["O", 0.0172, 0.5712, 0.6908], ["O", 0.7436, 0.6388, 0.8882], ["O", 0.4542, 0.6449, 0.8157], ["O", 0.0938, 0.9052, 0.9024], ["O", 0.6178, 0.0741, 0.6273], ["O", 0.4267, 0.288, 0.6069], ["Hf", 0.4737, 0.2626, 0.778], ["B", 0.8639, 0.3689, 0.9324], ["O", 0.214, 0.2346, 0.8923], ["O", 0.0989, 0.6148, 0.9805], ["B", 0.9329, 0.1018, 0.7942], ["O", 0.6508, 0.2977, 0.7925], ["O", 0.7528, 0.6659, 0.5801], ["O", 0.4846, 0.0602, 0.5699], ["O", 0.4009, 0.8629, 0.9714], ["B", 0.3971, 0.9543, 0.9468], ["B", 0.3688, 0.5988, 0.5133], ["O", 0.2799, 0.1484, 0.5832], ["O", 0.3298, 0.8149, 0.7389], ["O", 0.3606, 0.3954, 0.4698], ["Hf", 0.1524, 0.1963, 0.8268], ["O", 0.482, 0.3133, 0.7205], ["Hf", 0.1548, 0.0912, 0.9163], ["B", 0.2748, 0.4228, 0.4965], ["B", 0.8018, 0.9225, 0.5027], ["Hf", 0.7682, 0.9461, 0.8498], ["O", 0.5389, 0.6565, 0.8877], ["O", 0.7932, 0.6087, 0.7653], ["O", 0.1788, 0.2654, 0.7243], ["O", 0.1485, 0.4248, 0.9452], ["O", 0.191, 0.7216, 0.6377], ["O", 0.5385, 0.5102, 0.6081], ["O", 0.9078, 0.3508, 0.4527], ["B", 0.6875, 0.3106, 0.8323], ["O", 0.2603, 0.9748, 0.6631], ["O", 0.752, 0.3287, 0.9177], ["O", 0.628, 0.0979, 0.9789], ["Hf", 0.9994, 0.3185, 0.5036], ["B", 0.0248, 0.602, 0.5019], ["O", 0.8579, 0.1329, 0.7647], ["O", 0.1945, 0.0522, 0.8563], ["O", 0.1884, 0.7181, 0.8487], ["Hf", 0.5976, 0.3548, 0.5961], ["Hf", 0.3016, 0.8425, 0.6316], ["O", 0.3911, 0.3446, 0.9719], ["O", 0.9318, 0.417, 0.899], ["O", 0.8804, 0.4617, 0.6286], ["B", 0.201, 0.6154, 0.8638], ["O", 0.6567, 0.2169, 0.7151], ["O", 0.4236, 0.3804, 0.8144], ["Hf", 0.0064, 0.5467, 0.9336], ["O", 0.747, 0.2595, 0.5999], ["B", 0.5736, 0.2837, 0.6979], ["O", 0.6638, 0.8428, 0.8855], ["B", 0.4435, 0.3551, 0.9358], ["Hf", 0.8611, 0.1858, 0.8884], ["Hf", 0.2237, 0.8794, 0.8556], ["O", 0.0436, 0.4928, 0.487], ["O", 0.9437, 0.6159, 0.5303], ["O", 0.6208, 0.5358, 0.8197], ["O", 0.4448, 0.8056, 0.6579], ["O", 0.992, 0.8541, 0.6708], ["Hf", 0.5269, 0.8044, 0.8524], ["O", 0.1926, 0.34, 0.5021], ["Hf", 0.7709, 0.7851, 0.9331], ["B", 0.6415, 0.3632, 0.9049], ["O", 0.2737, 0.5305, 0.5135], ["B", 0.0862, 0.1047, 0.5171], ["O", 0.4966, 0.1007, 0.7902], ["O", 0.8503, 0.9951, 0.5287], ["O", 0.0807, 0.6907, 0.4839], ["B", 0.518, 0.9933, 0.7989], ["O", 0.7627, 0.0292, 0.6894], ["O", 0.9312, 0.3576, 0.7762], ["O", 0.5565, 0.3068, 0.54], ["B", 0.592, 0.0678, 0.5882], ["O", 0.1641, 0.0232, 0.524], ["O", 0.6284, 0.7319, 0.8066], ["O", 0.13, 0.1284, 0.9759], ["O", 0.6117, 0.486, 0.905], ["O", 0.7068, 0.4642, 0.5588], ["B", 0.2479, 0.1874, 0.742], ["O", 0.4888, 0.018, 0.9348], ["O", 0.4513, 0.8998, 0.7852], ["O", 0.5853, 0.9586, 0.7167], ["B", 0.7043, 0.7294, 0.7021], ["Hf", 0.5334, 0.7996, 0.506], ["O", 0.6154, 0.1357, 0.4653], ["O", 0.8589, 0.8638, 0.9809], ["Hf", 0.037, 0.6994, 0.6559], ["O", 0.281, 0.0913, 0.7212], ["O", 0.0723, 0.1426, 0.4764], ["O", 0.3635, 0.709, 0.4996], ["O", 0.611, 0.3302, 0.8629], ["B", 0.6872, 0.9473, 0.7005], ["O", 0.3804, 0.8641, 0.8724], ["Hf", 0.4689, 0.4954, 0.8533], ["O", 0.8853, 0.8859, 0.8971], ["O", 0.2975, 0.5482, 0.8627], ["Hf", 0.9631, 0.3957, 0.833], ["B", 0.7923, 0.5675, 0.7281], ["O", 0.7356, 0.8405, 0.6891], ["Hf", 0.4818, 0.8254, 0.7138], ["O", 0.0473, 0.1182, 0.7899]]}, "definitions": "The barrier for holes is the channel's valence edge less the insulator's, and that for electrons is the insulator's conduction edge less the channel's. By our own rule, the glass's valence edge passes over one filled level for every 20 anions, which in oxides usually puts it 0.2 to 0.7 eV under the highest, and with nitrogen can put it further. Its conduction edge passes over up to as many empty levels that are spread over fewer than ten atoms.", "run_times": ["r²SCAN and HSE06 on the channel's crystal in our DFT code (8 atoms): 28 s on 16 vCPUs (AMD EPYC).", "melt, quench and vibrations of the glass with PET-MAD, 6 runs (110 atoms): 899 to 1,088 s each on 4 vCPUs (Intel Xeon).", "r²SCAN relaxation of the glass in our DFT code, 6 runs (110 atoms): 247 to 1,365 s each on 16 vCPUs (AMD EPYC, Intel Xeon).", "levels of the glass in our DFT code, once with HSE06 and twice with dielectric-dependent PBE0, 6 runs (110 atoms): 320 to 625 s each on 16 vCPUs (AMD EPYC, Intel Xeon).", "melt and quench of the insulator on the channel with PET-MAD, 10 runs (254 atoms): 606 to 1,537 s each on 16 vCPUs (AMD EPYC, Intel Xeon).", "r²SCAN relaxation of the stack in our DFT code, 10 runs (254 atoms): 384 to 1,019 s each on 16 vCPUs (Intel Xeon)."]}